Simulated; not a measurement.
{"formula": "La3MgCo8", "space_group": "R3m", "property": "electric field gradients and quadrupole couplings", "method": {"name": "r²SCAN", "program": "dft", "known_error": "In our tests on 74 crystals, none a known magnet or with a U, 83 quadrupole couplings lay typically 10% from the measured ones, but small ones can be far off, and in four salts with nearly degenerate d orbitals Fe's Mössbauer splittings were mostly 1.6 to 3 times too large."}, "notes": ["The gradients are for atoms at rest. Vzz is the tensor's principal value of largest size. A coupling is the size of eQVzz/h, for the isotope's tabulated quadrupole moment Q (Stone, IAEA, INDC(NDS)-0833, 2021). A site's number counts its element's sites in the structure's order.", "At La1, La2, La3 and Mg, a coarser mesh of k-points may change the gradient by up to a quarter, or by 0.04 × 10²¹ V/m² where it is small.", "The gradients are those of the magnetic state, whose order, uneven filling of the orbitals or slight distortion can give a site a gradient or an asymmetry that the structure's symmetry forbids. Where it makes a site's atoms differ, the largest is given. An NQR line leaves out the hyperfine field of that order, which would split it.", "The remaining notes are on the crystal's structure and ground state.", "r²SCAN puts the magnetic metals Cr, Fe and Co too low in energy beside many of their compounds, so one that has been made can seem unstable, most of all where that element is among its competing phases.", "r²SCAN can give a metal moments that are too large, or that the real one lacks, and can choose the wrong order."], "values": {"sites": {"La1": {"Vzz_1e21_V_per_m2": 3.51, "asymmetry": 0.0, "isotope": "139La", "quadrupole_coupling_size_MHz": 17.5, "highest_NQR_line_MHz": 3.75}, "La2": {"Vzz_1e21_V_per_m2": -7.16, "asymmetry": 0.0, "isotope": "139La", "quadrupole_coupling_size_MHz": 35.7, "highest_NQR_line_MHz": 7.64}, "La3": {"Vzz_1e21_V_per_m2": -13.6, "asymmetry": 0.0, "isotope": "139La", "quadrupole_coupling_size_MHz": 67.6, "highest_NQR_line_MHz": 14.5}, "Mg": {"Vzz_1e21_V_per_m2": -0.08, "asymmetry": 0.0, "isotope": "25Mg", "quadrupole_coupling_size_MHz": 0.407, "highest_NQR_line_MHz": 0.122}, "Co1": {"Vzz_1e21_V_per_m2": 1.77, "asymmetry": 0.0, "Vzz_axis": "along c", "isotope": "59Co", "quadrupole_coupling_size_MHz": 18.0, "highest_NQR_line_MHz": 3.85}, "Co2": {"Vzz_1e21_V_per_m2": -2.67, "asymmetry": 0.0, "Vzz_axis": "along c", "isotope": "59Co", "quadrupole_coupling_size_MHz": 27.2, "highest_NQR_line_MHz": 5.82}, "Co3": {"Vzz_1e21_V_per_m2": 2.41, "asymmetry": 0.67, "Vzz_axis": "at right angles to c", "isotope": "59Co", "quadrupole_coupling_size_MHz": 24.5, "highest_NQR_line_MHz": 5.0}, "Co4": {"Vzz_1e21_V_per_m2": -2.82, "asymmetry": 0.58, "Vzz_axis": "at 18° to its shortest bond (to Co)", "isotope": "59Co", "quadrupole_coupling_size_MHz": 28.6, "highest_NQR_line_MHz": 5.92}}}, "structure": {"cell": {"a": 5.026, "c": 26.643}, "sites": [["La", "3a", 0, 0, 0], ["La", "3a", 0, 0, 0.1247], ["La", "3a", 0, 0, 0.5053], ["Mg", "3a", 0, 0, 0.6241], ["Co", "3a", 0, 0, 0.3012], ["Co", "3a", 0, 0, 0.8144], ["Co", "9b", 0.1683, 0.8317, 0.3933], ["Co", "9b", 0.1586, 0.8414, 0.9008]], "relaxed_in": "r²SCAN", "starting_structure": "a guess, made by putting other elements into a known structure and scaling its cell"}, "ground_state": {"method": "r²SCAN", "program": "dft", "energy_above_hull_meV_per_atom": 127, "magnetic_order": "ferrimagnetic"}, "notes_on_the_results": {"notes": ["By Löwdin's projections, Co2's d orbitals hold 7.87 electrons, and dxy + dx²−y² − (dxz + dyz)/2 − dz² is +0.23, with z along the axis of Vzz; Co3's d orbitals hold 7.78 electrons, and dxy + dx²−y² − (dxz + dyz)/2 − dz² is −0.06, with z along the axis of Vzz; Co4's d orbitals hold 7.78 electrons, and dxy + dx²−y² − (dxz + dyz)/2 − dz² is +0.13, with z along the axis of Vzz. These counts move charge from anions to cations, so they compare only between sites with like neighbours, and to about 0.03 electron. A positive imbalance makes Vzz more positive, but uneven p orbitals, which aren't counted, often outweigh it."]}, "run_times": {"this_property": ["r²SCAN single point with electric field gradients, 2 runs (12 atoms, spin-polarised): 2.7 min (500 k-points) and 2.8 min (1,323 k-points) on 16 vCPUs (Intel Xeon).", "r²SCAN single point (12 atoms, 512 k-points, spin-polarised): 90 s on 16 vCPUs (Intel Xeon).", "Together these used 1.8 vCPU-hours."]}}